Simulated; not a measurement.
{"material": "amorphous SiO₂/largely crystalline HfO₂ with an oxide layer of 50% Pa and 50% Ta, at 3.6×10¹⁴ cations/cm²", "family": "thinner and thicker dipole layers between amorphous silica and largely crystalline hafnia", "design": {"dopant": "Ta", "codopant": "Pa", "share": 50, "cations": 4}, "added_cations_1e14_per_cm2": {"Pa": 1.81, "Ta": 1.81}, "method": "Learned potentials made this structure. NEP89 quenched the two films, and PET-MAD relaxed them, and then, with every mass set to 25 u, melted the middle of the stack at 5000 K, held it at 3200 K for 4.5 ps, cooled it to 1400 K in 9 ps and then to 100 K, and relaxed it. r²SCAN at 500 eV (PAW, Γ point, dipole correction) then relaxed it for up to 12 steps, towards 0.12 eV/Å. Atoms tagged 0 stayed where the potentials put them, and those tagged 2 moved as one body. The undoped stacks' and crystalline oxides' values were calculated beforehand in the DFT code, with the same PAW files. A threshold shift is the vacuum step of a blank, which is the same stack with a layer of HfO₂, less this stack's. The blank's layer has as many cations as this one. What HSE06 adds to the blank is taken from a blank with eight. No cell was tested for whether bonds still join the silica to the hafnia.", "check_against_measurements": "At this dose the method failed its check. With La, Al and Y, mean shifts from the blank were 0.165 V off, where predicting no shift gives 0.166, though the three came out in the measured order. From the stack with no layer, which wasn't the check's zero, they were 0.05 V off. The measured values were interpolated or scaled from other doses, and the other elements and quantities are unchecked at this one. No measured shift was compared for Pa. Measured with Ta alone, in other stacks: about +0.1 V from a cap of unknown dose (Sato et al., VLSI Symposium 2008).", "limits": "There is no silicon channel, gate metal or fixed charge, and the layer was put at the interface by hand. The potentials have no explicit long-range electrostatics. PET-MAD's energies favour large dipoles more than r²SCAN's do, so it probably exaggerates differences between layers. The slab's free faces can set its gap. The melt's height is fixed by an assumed volume for each oxide, which the added thickness mostly repeats.", "note": "This is one small glass. Its step scatters from glass to glass by 0.6 to 1.2 V, depending on the layer, so only the mean of many is a prediction. A state's shares are as the DFT code divides it among the atoms, and another division would give other shares.", "zero_of_the_shifts": "The blank only adds HfO₂ to HfO₂, which should shift nothing, yet its vacuum step lies 0.21 ± 0.05 V from that of the stack with no layer, for an unknown cause. So the zero of these shifts is unsure by about that much, and those from the blank were mostly more negative than the measured ones.", "threshold_shift_of_all_cells_V": {"mean": -0.216, "standard_error": 0.064, "cells": 125, "mean_from_the_stack_with_no_layer": -0.003}, "r2SCAN": {"vacuum_step_hafnia_less_silica_eV": -1.202, "slab_gap_eV": 3.007, "highest_filled_state_shares": {"O": 0.95, "Si": 0.0, "Hf": 0.05, "Pa": 0.0, "Ta": 0.0}, "lowest_empty_state_shares": {"O": 0.1, "Si": 0.0, "Hf": 0.0, "Pa": 0.9, "Ta": 0.0}, "threshold_shift_V": -0.635, "largest_force_left_eV_per_angstrom": 0.065, "dopants": {"Pa": {"effective_coordination_number": 4.64, "oxygen_bond_angstrom": 2.126, "share_of_its_oxygens_on_Si": 0.0, "share_of_its_oxygens_on_Hf": 0.88}, "Ta": {"effective_coordination_number": 4.44, "oxygen_bond_angstrom": 1.897, "share_of_its_oxygens_on_Si": 0.44, "share_of_its_oxygens_on_Hf": 0.56}}, "Si_O_Si_bridges": 41, "oxygens_on_one_Si": 14, "O_O_bonds": 0}, "structure_from_the_learned_potentials": {"cell_angstrom": [10.5, 10.5, 28.0], "elements": "O Si Si O O Si Si O O Si O O O O O O Si Si O O O O O Si O O O O O Si O O Si Si Si O O O O O Si O Si O O Si O Si O O O O O O Si Si Si O Si O Si O O O O O Si Si Si O O O O O O O Hf O O Hf Hf O Hf O Hf O O Hf O O O Hf O O Hf O Hf O O Hf O O O O Hf O O O Hf Hf O O O Hf O Hf O Hf O O O Hf O Hf O Hf O O O Hf O O Hf O O Hf O Hf O O O Hf O O O Pa O O O O Pa O Ta O Ta O O O", "tags": "01110110100100100000110011110000010110001101001101000110001101001101100012212112121121211212222111121122221221122221211121122112121112212211212211111111111111", "positions_angstrom": [[3.617, 1.126, 7.381], [1.384, 1.271, 10.644], [7.945, 0.361, 11.88], [6.744, 9.812, 12.146], [2.63, 7.328, 5.554], [6.795, 5.923, 11.516], [8.822, 3.867, 17.205], [6.095, 4.151, 5.791], [6.564, 6.674, 12.919], [1.507, 3.139, 6.177], [9.418, 0.23, 6.008], [2.066, 7.906, 10.136], [2.141, 4.634, 5.938], [0.182, 6.115, 6.0], [6.065, 2.761, 10.136], [10.441, 2.784, 5.844], [6.279, 2.517, 5.981], [1.749, 6.162, 6.33], [7.219, 9.412, 6.859], [8.988, 1.961, 7.931], [7.407, 1.879, 12.401], [8.135, 0.696, 10.296], [2.459, 2.173, 5.28], [8.832, 9.543, 6.96], [2.602, 2.9, 14.708], [4.775, 8.389, 11.157], [7.872, 6.731, 10.635], [1.014, 8.607, 12.612], [9.32, 8.074, 6.564], [2.61, 7.685, 8.65], [4.846, 8.746, 6.321], [6.202, 2.205, 7.58], [6.778, 5.261, 6.781], [7.156, 6.518, 14.428], [9.443, 6.507, 6.936], [0.01, 1.69, 9.899], [3.053, 9.071, 16.453], [1.699, 2.822, 7.772], [9.465, 6.393, 8.567], [7.808, 2.2, 5.529], [0.962, 8.683, 11.007], [5.507, 6.007, 10.588], [3.26, 8.761, 6.097], [10.02, 5.668, 11.35], [5.09, 1.649, 5.264], [9.194, 1.832, 6.306], [2.74, 1.668, 9.84], [5.177, 9.382, 12.378], [9.324, 9.931, 8.459], [7.201, 4.375, 11.795], [3.969, 6.852, 8.963], [2.619, 8.9, 7.575], [6.53, 4.688, 8.281], [1.244, 10.187, 10.601], [6.376, 2.955, 11.697], [3.077, 2.262, 8.408], [6.088, 8.315, 7.227], [6.265, 6.781, 6.737], [9.41, 6.693, 10.177], [1.677, 1.827, 12.116], [3.602, 1.123, 5.75], [0.9, 7.555, 17.092], [8.343, 5.433, 6.437], [1.749, 6.509, 7.938], [6.026, 6.446, 15.552], [10.043, 8.132, 10.473], [5.746, 3.326, 8.658], [9.264, 0.926, 9.164], [5.114, 7.44, 9.917], [5.972, 8.356, 8.86], [3.092, 10.142, 5.247], [4.138, 3.494, 8.508], [9.667, 3.055, 18.362], [0.368, 7.974, 20.729], [0.416, 9.725, 22.684], [8.217, 7.663, 14.815], [1.782, 9.723, 21.209], [4.606, 1.101, 14.876], [8.347, 8.017, 17.418], [7.031, 2.717, 21.228], [6.297, 7.958, 18.342], [5.62, 0.972, 20.739], [0.578, 2.651, 15.249], [1.597, 2.712, 19.116], [9.623, 4.468, 22.32], [6.814, 1.283, 16.901], [8.475, 9.721, 22.75], [3.412, 1.66, 13.149], [5.222, 3.711, 15.339], [8.142, 4.466, 20.941], [0.114, 6.234, 14.427], [7.031, 6.218, 21.227], [3.218, 9.722, 22.744], [8.477, 6.221, 22.749], [1.782, 2.722, 21.207], [7.422, 0.478, 14.601], [2.359, 8.019, 18.249], [4.38, 7.504, 17.957], [4.038, 1.009, 17.795], [7.034, 9.719, 21.223], [6.817, 6.171, 19.079], [1.657, 9.811, 18.986], [5.661, 2.717, 22.7], [5.616, 4.466, 20.741], [1.781, 6.224, 21.209], [2.897, 7.974, 20.925], [9.373, 0.223, 17.716], [8.146, 7.969, 20.936], [9.621, 7.97, 22.319], [0.8, 4.463, 18.54], [1.416, 4.13, 16.638], [5.617, 7.962, 20.741], [8.476, 2.716, 22.753], [9.623, 0.97, 22.318], [5.662, 6.215, 22.7], [9.805, 7.063, 16.176], [0.366, 4.472, 20.728], [3.095, 0.501, 16.122], [4.117, 4.395, 17.766], [6.743, 9.759, 19.085], [0.418, 2.723, 22.685], [0.473, 1.011, 18.566], [2.102, 0.213, 14.228], [4.364, 4.471, 22.322], [5.66, 9.719, 22.69], [5.86, 4.482, 18.584], [1.812, 6.163, 19.081], [2.9, 0.971, 20.923], [9.617, 5.331, 17.361], [4.364, 7.97, 22.322], [10.229, 9.028, 15.248], [10.108, 1.081, 14.606], [5.775, 0.969, 18.594], [2.895, 4.475, 20.926], [0.417, 6.221, 22.686], [4.52, 7.837, 15.568], [0.37, 0.977, 20.728], [4.366, 0.97, 22.32], [8.104, 5.152, 14.216], [6.536, 2.704, 19.182], [8.148, 0.969, 20.933], [3.358, 4.444, 15.943], [3.219, 2.722, 22.736], [3.219, 6.224, 22.741], [4.249, 0.184, 12.202], [6.512, 2.285, 14.97], [4.876, 8.692, 13.827], [5.073, 2.875, 12.661], [7.242, 4.128, 17.163], [9.341, 10.329, 12.509], [8.113, 9.865, 16.269], [6.047, 9.03, 16.566], [0.312, 10.019, 13.808], [9.147, 3.136, 15.808], [9.757, 5.196, 13.215], [3.292, 6.28, 15.385], [0.068, 3.626, 13.473], [1.333, 1.307, 16.739]]}, "structure_after_r2SCAN": {"cell_angstrom": [10.5, 10.5, 28.0], "elements": "O Si Si O O Si Si O O Si O O O O O O Si Si O O O O O Si O O O O O Si O O Si Si Si O O O O O Si O Si O O Si O Si O O O O O O Si Si Si O Si O Si O O O O O Si Si Si O O O O O O O Hf O O Hf Hf O Hf O Hf O O Hf O O O Hf O O Hf O Hf O O Hf O O O O Hf O O O Hf Hf O O O Hf O Hf O Hf O O O Hf O Hf O Hf O O O Hf O O Hf O O Hf O Hf O O O Hf O O O Pa O O O O Pa O Ta O Ta O O O", "tags": "01110110100100100000110011110000010110001101001101000110001101001101100012212112121121211212222111121122221221122221211121122112121112212211212211111111111111", "positions_angstrom": [[3.617, 1.126, 7.381], [1.372, 1.192, 10.573], [7.997, 0.441, 11.852], [6.866, 9.818, 12.114], [2.63, 7.328, 5.554], [6.849, 5.984, 11.552], [9.147, 4.204, 17.14], [6.095, 4.151, 5.791], [6.664, 6.781, 12.939], [1.507, 3.139, 6.177], [9.418, 0.23, 6.008], [2.056, 7.812, 10.149], [2.141, 4.634, 5.938], [0.182, 6.115, 6.0], [6.092, 2.76, 10.112], [10.441, 2.784, 5.844], [6.279, 2.517, 5.981], [1.749, 6.162, 6.33], [7.219, 9.412, 6.859], [8.988, 1.961, 7.931], [7.392, 1.94, 12.355], [8.097, 0.735, 10.258], [2.459, 2.173, 5.28], [8.832, 9.543, 6.96], [2.853, 3.112, 14.583], [4.8, 8.445, 11.15], [7.964, 6.718, 10.668], [1.149, 8.928, 12.478], [9.32, 8.074, 6.564], [2.61, 7.685, 8.65], [4.846, 8.746, 6.321], [6.202, 2.205, 7.58], [6.778, 5.261, 6.781], [7.422, 6.685, 14.382], [9.443, 6.507, 6.936], [-0.026, 1.685, 9.941], [3.4, 9.296, 16.461], [1.699, 2.822, 7.772], [9.465, 6.393, 8.567], [7.808, 2.2, 5.529], [1.0, 8.768, 10.89], [5.557, 6.069, 10.624], [3.26, 8.761, 6.097], [10.229, 5.778, 11.279], [5.09, 1.649, 5.264], [9.194, 1.832, 6.306], [2.722, 1.814, 9.909], [5.287, 9.448, 12.33], [9.324, 9.931, 8.459], [7.18, 4.422, 11.824], [3.969, 6.852, 8.963], [2.619, 8.9, 7.575], [6.53, 4.688, 8.281], [1.343, 10.149, 10.161], [6.369, 3.026, 11.653], [3.077, 2.262, 8.408], [6.088, 8.315, 7.227], [6.265, 6.781, 6.737], [9.481, 6.748, 10.159], [1.587, 1.418, 12.162], [3.602, 1.123, 5.75], [1.197, 7.908, 17.021], [8.343, 5.433, 6.437], [1.749, 6.509, 7.938], [6.33, 6.632, 15.558], [10.04, 8.223, 10.464], [5.746, 3.326, 8.658], [9.25, 0.927, 9.154], [5.112, 7.461, 9.921], [5.972, 8.356, 8.86], [3.092, 10.142, 5.247], [4.138, 3.494, 8.508], [9.986, 3.361, 18.284], [0.717, 8.312, 20.65], [0.766, 10.063, 22.605], [8.479, 7.837, 14.737], [2.132, 10.061, 21.13], [4.792, 1.277, 14.78], [8.682, 8.332, 17.328], [7.38, 3.054, 21.148], [6.594, 8.263, 18.322], [5.969, 1.309, 20.66], [0.867, 2.92, 15.219], [1.926, 3.04, 19.04], [9.972, 4.805, 22.24], [7.148, 1.538, 16.794], [8.824, 10.059, 22.67], [3.496, 1.702, 13.093], [5.514, 3.897, 15.182], [8.492, 4.804, 20.862], [0.435, 6.489, 14.359], [7.38, 6.555, 21.148], [3.567, 10.059, 22.664], [8.826, 6.558, 22.67], [2.131, 3.06, 21.127], [7.625, 0.639, 14.527], [2.652, 8.32, 18.206], [4.701, 7.748, 17.959], [4.393, 1.3, 17.729], [7.384, 10.056, 21.144], [7.174, 6.492, 19.013], [1.987, 10.142, 18.913], [6.01, 3.054, 22.621], [5.965, 4.804, 20.662], [2.13, 6.561, 21.13], [3.246, 8.312, 20.846], [9.681, 0.543, 17.668], [8.495, 8.306, 20.857], [9.97, 8.307, 22.24], [1.127, 4.78, 18.464], [1.748, 4.398, 16.562], [5.966, 8.3, 20.661], [8.825, 3.054, 22.674], [9.972, 1.308, 22.239], [6.011, 6.553, 22.621], [10.133, 7.362, 16.074], [0.715, 4.81, 20.649], [3.371, 0.712, 16.128], [4.471, 4.626, 17.633], [7.088, 10.095, 18.991], [0.768, 3.06, 22.606], [0.773, 1.337, 18.514], [2.33, 0.369, 14.304], [4.714, 4.808, 22.242], [6.01, 10.057, 22.611], [6.185, 4.818, 18.502], [2.147, 6.467, 19.002], [3.249, 1.309, 20.844], [9.962, 5.655, 17.304], [4.714, 8.308, 22.242], [10.405, 9.332, 15.129], [10.323, 1.376, 14.571], [6.128, 1.307, 18.522], [3.245, 4.813, 20.846], [0.766, 6.558, 22.607], [4.828, 8.026, 15.575], [0.72, 1.314, 20.648], [4.715, 1.307, 22.241], [8.4, 5.352, 14.058], [6.876, 3.042, 19.095], [8.497, 1.307, 20.854], [3.67, 4.651, 15.834], [3.568, 3.06, 22.657], [3.568, 6.562, 22.662], [4.402, 0.28, 12.141], [6.704, 2.408, 14.83], [5.022, 8.834, 13.807], [5.058, 2.977, 12.582], [7.573, 4.47, 17.114], [9.439, 10.556, 12.457], [8.42, 10.14, 16.255], [6.368, 9.262, 16.518], [0.511, 10.364, 13.682], [9.501, 3.528, 15.729], [10.092, 5.405, 13.168], [3.577, 6.502, 15.361], [0.439, 3.844, 13.392], [1.638, 1.589, 16.696]]}, "run_times": ["melt and quench of 2 cells with the learned potential PET-MAD, 64 runs (158 atoms): 1,996 to 6,061 s each on 4 vCPUs (AMD EPYC, Intel Xeon).", "r²SCAN relaxation, 128 runs (158 atoms): 222 to 3,724 s each on 16 vCPUs (AMD EPYC, Intel Xeon).", "HSE06 single point, 4 runs (158 atoms): 370 to 707 s each on 16 vCPUs (AMD EPYC, Intel Xeon)."]}